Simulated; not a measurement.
{"subject": "GaAlAs₂ with Si on 3.12% of the Al sites (3.4×10²⁰ cm⁻³)", "series": ["Dopants on 3.12% of the Al sites of GaAlAs₂ (3.4×10²⁰ cm⁻³)", "Si on Al in GaAlAs₂"], "host": {"name": "GaAlAs₂", "space_group": "P-4m2", "conventional_vectors_ang": {"a": [0.0, -4.014, 0.0], "b": [4.014, 0.0, 0.0], "c": [0.0, 0.0, 5.669]}, "about": "Its lattice was relaxed beforehand in our DFT code, with r²SCAN. It's an ordered model of an alloy whose real crystals are usually disordered.", "conduction_edge_at": "R", "valence_edge_at": "Γ"}, "cell": {"about": "One neutral dopant in a periodic cell with the undoped lattice, so the dopants form an ordered array, all of them substitutional, with no pairs, clusters or compensating defects. It doesn't show whether so much can be dissolved, or how much of it would be active in a real sample. In particular, one neutral dopant can't form a negative DX centre by taking another's electron.", "formula": "Ga32Al31As64Si", "nearest_dopants_apart_ang": 16.0, "vectors_ang": [[8.028, 8.028, 11.338], [8.028, -8.028, -11.338], [-8.028, 8.028, -11.338]]}, "structure": {"method": "r²SCAN in VASP 6.6.1 (our patched build), on a k-mesh of 3×3×3, through Γ, with our own optimiser. PBEsol first relaxed 6 starts with no symmetry in a cell of 64 atoms: the dopant on its site, with its neighbours moved out or in, with a bond broken in either of two ways, and shaken. r²SCAN then relaxed the lowest few there, each with the symmetry that it nearly had, and the best once more with no symmetry and a bond stretched. The lowest, and up to three others that might be lower at this concentration, were then relaxed in this cell. A form with less symmetry is taken only if it's lower by about 0.03 eV. In r²SCAN, a dopant whose valence differs from the replaced atom's began with a moment, and unless one is given lost it, or was lower without it. A hybrid's own relaxation, which wasn't run, might trap a carrier that this leaves free.", "site": "Al site, beside 4 As", "point_group": "-42m", "keeps_the_site's_symmetry": true, "dopant's_move_ang": 0.0, "bonds_ang": ["As 2.398", "As 2.398", "As 2.398", "As 2.398"], "the_replaced_atom's_bonds_ang": ["As 2.454", "As 2.454", "As 2.454", "As 2.454"], "atoms_near_the_dopant_ang": ["Si 0.000 0.000 0.000", "As -1.958 0.000 -1.383", "As 0.000 -1.958 1.383", "As 0.000 1.958 1.383", "As 1.958 0.000 -1.383", "Al 0.000 4.013 -0.025", "Al 4.013 0.000 0.025", "Al 0.000 -4.013 -0.025", "Al -4.013 0.000 0.025", "Ga -1.990 -2.030 -2.838", "Ga -2.030 -1.990 2.838", "Ga -1.990 2.030 -2.838", "Ga 2.030 -1.990 2.838", "Ga 1.990 -2.030 -2.838", "Ga -2.030 1.990 2.838", "Ga 2.030 1.990 2.838", "Ga 1.990 2.030 -2.838"]}, "lattice_strain": {"no_result": "It's left out, as this cell's k-mesh is too coarse. "}, "bands": {"method": "Each method is a self-consistent run in VASP 6.6.1 (our patched build) on the structure above, with a Gaussian smearing of 0.08 eV and no spin–orbit coupling. Our own script unfolds its orbitals by projecting them on the host's Bloch states. A doped cell's band edge is where most of the weight of the host's edge state has gone, so the dopant's own states may lie in the gap beyond it. Where the dopant splits degenerate states, an edge or valley is the mean of those that fold onto one k-point of the cell. Changes are from the same cell with no dopant, and an edge's own shift is against the mean potential at the cores of the host's atoms beyond the dopant's neighbours. A share on an atom is that of the weight within all the atoms' spheres. Carriers count as free where over half of their orbital (or 35%, if that gives a whole number of them) lies on the host's few states nearest the edge, or nearly all on its nearest dozen, and the edge itself holds some. Two filled orbitals that share one such state evenly count as one. The plane waves reach 430 eV, with the PAW files Al_GW, As_GW, Ga_d_GW and Si_GW. The undoped host's Fermi surface for that many carriers comes from fine k-meshes of its primitive cell, in the same method, at 0 K, and gives the rigid bands' values. The unfolded band's shift and slope at 4 pairs of k-points then give the values with the dopant, and those with the same carriers in a uniform background in its place. Those points lie away from the array's Bragg planes, on HSE06's surface for the nearest of 0.5, 1, 2 or 3 carriers in the cell. An ordered array also slows an orbital just by mixing in the host's states that it folds nearby, as a random alloy wouldn't. So the slope is divided by that which the same mixture of up to 14 of the nearest would have in the rigid bands. The Fermi level and the edges keep the array's repulsion between those states, except among nearly level ones, whose mean is taken. The optical mass is ne²/ε₀ωp², with ωp unscreened, so a measured plasma edge lies lower by about √ε∞. It has no enhancement by phonons. None of these functionals has the carriers' dynamical screening, which narrows a real doped crystal's gap, and only the hybrid has part of their exchange. The absorption edge is the lowest vertical transition that the carriers don't block, whether or not it's allowed, with no excitons or band tails. The band that holds no carriers is taken to shift as its edge does.", "known_error": "The masses missed our check against measured plasma energies: for 10 pairs of host and dopant, HSE06's median error was 32%, and the meta-GGAs' 19 to 34%. In HSE06, Mo in In₂O₃ got no mass, and counts as a miss. P in Ge was within 1%, Sn in In₂O₃ about 10% too light, C in GaAs 45% too heavy, and Nb in SrTiO₃ 65% too light. Two labs' masses for Al in ZnO themselves differ by a factor of 1.8. The rise of the absorption edge, or of the Fermi level over the valence edge, missed our check: for 10 donors in oxides and GaN, HSE06's was always above the measured one, by a median of 0.24 eV, or 82%, and the meta-GGAs' by 0.23 to 0.29 eV. It had the right order in 39 of the 41 pairs of one lab's samples that differ by over 0.05 eV. The gap's narrowing by carriers missed our check: for Si in β-Ga₂O₃ and Zn in GaAs, HSE06 gave only about 12% of that inferred from measurements, and the meta-GGAs about 5%. In our tests on F in ZnO and Al in Si, a cutoff of 620 eV with finer grids moved the meta-GGAs' change of gap, Fermi level and mass by at most 1%. For Al in 54 atoms of Si, a finer k-mesh moved HSE06's by 3%, 1% and under 1%. The array's shape matters. For 147 dopants in two shapes of cell, scaled to one concentration, r²SCAN's change of gap differed by a median of 0.012 eV (28% of it), and for one in ten by over 0.04 eV, or more than its own size. Between two shapes of cell, for 120 donors and acceptors in r²SCAN, the dopant's effect on the Fermi level differed by a median of 0.006 eV (2% of its depth), and for one in ten by over 0.04 eV (9%). Its effect on the mass differed by under 4% of the mass for nine in ten. ", "r²SCAN, a meta-GGA": {"k_mesh": "3×3×3, through Γ", "spin": "It was run without spin.", "outcome": "Each dopant gives 1 free electron to the host's conduction band, or 3.4×10²⁰ cm⁻³.", "undoped_gap_eV": 1.448, "gap_change_eV": -0.017, "conduction_edge": {"shift_eV": -0.036, "weight_kept_percent": 97, "on_the_dopant_percent": 0.8}, "valence_edge": {"shift_eV": -0.02, "weight_kept_percent": 99, "on_the_dopant_percent": 0.1}, "next_valleys": [{"band": "conduction", "at": "Γ", "from_the_edge_when_undoped_eV": 0.074, "change_eV": -0.032}, {"band": "conduction", "at": "0.94 of the way from Γ to M", "from_the_edge_when_undoped_eV": 0.304, "change_eV": 0.004}], "free_electrons": {"with_the_dopant": {"fermi_level_above_the_conduction_edge_eV": 0.349, "fermi_level_above_the_valence_edge_eV": 1.78, "absorption_edge's_rise_eV": 0.271, "optical_mass_in_electron_masses": 0.277, "unscreened_plasma_energy_eV": 1.31}, "undoped_in_a_uniform_background": {"gap_change_eV": -0.002, "fermi_level_above_the_conduction_edge_eV": 0.355, "absorption_edge's_rise_eV": 0.293, "optical_mass_in_electron_masses": 0.275, "unscreened_plasma_energy_eV": 1.31}, "undoped_with_rigid_bands": {"fermi_level_above_the_conduction_edge_eV": 0.357, "absorption_edge's_rise_eV": 0.296, "optical_mass_in_electron_masses": 0.275, "optical_mass_by_axis": {"across c": 0.252, "along c": 0.337}, "unscreened_plasma_energy_eV": 1.31, "states_at_the_fermi_level_per_eV_cm3": 3.3e+21}, "rigid_bands'_change_with_spin_orbit_coupling": {"fermi_level's_depth_eV": -0.001, "optical_mass_percent": 0}}, "band_at_the_fermi_surface": {"slope_over_the_undoped_band's": 0.99, "at_each_pair_of_k_points": [1.0, 0.98, 1.0, 0.99], "with_only_the_seven_nearest_put_down_to_the_array": 0.99, "with_the_array's_own_slowing": 0.97, "weight_kept_percent": 94, "on_the_dopant_percent": 2.3, "mostly_in_its_shell": "p", "on_the_replaced_atom_when_undoped_percent": 0.3}}, "TASK, a meta-GGA made for band gaps": {"k_mesh": "3×3×3, through Γ", "spin": "It was run without spin.", "outcome": "Each dopant gives 1 free electron to the host's conduction band, or 3.4×10²⁰ cm⁻³.", "undoped_gap_eV": 1.992, "gap_change_eV": -0.026, "conduction_edge": {"shift_eV": -0.042, "weight_kept_percent": 97, "on_the_dopant_percent": 1.0}, "valence_edge": {"shift_eV": -0.015, "weight_kept_percent": 99, "on_the_dopant_percent": 0.1}, "next_valleys": [{"band": "conduction", "at": "Γ", "from_the_edge_when_undoped_eV": 0.161, "change_eV": -0.017}, {"band": "conduction", "at": "0.94 of the way from Γ to M", "from_the_edge_when_undoped_eV": 0.354, "change_eV": -0.02}], "free_electrons": {"with_the_dopant": {"fermi_level_above_the_conduction_edge_eV": 0.361, "fermi_level_above_the_valence_edge_eV": 2.327, "optical_mass_in_electron_masses": 0.284, "unscreened_plasma_energy_eV": 1.29}, "undoped_in_a_uniform_background": {"gap_change_eV": -0.008, "fermi_level_above_the_conduction_edge_eV": 0.367, "optical_mass_in_electron_masses": 0.28, "unscreened_plasma_energy_eV": 1.3}, "undoped_with_rigid_bands": {"fermi_level_above_the_conduction_edge_eV": 0.369, "optical_mass_in_electron_masses": 0.28, "optical_mass_by_axis": {"across c": 0.263, "along c": 0.319}, "unscreened_plasma_energy_eV": 1.3, "states_at_the_fermi_level_per_eV_cm3": 2.9e+21}}, "band_at_the_fermi_surface": {"slope_over_the_undoped_band's": 0.98, "at_each_pair_of_k_points": [0.97, 0.98, 1.0, 0.98], "with_only_the_seven_nearest_put_down_to_the_array": 0.98, "with_the_array's_own_slowing": 0.99, "weight_kept_percent": 93, "on_the_dopant_percent": 2.3, "mostly_in_its_shell": "p", "on_the_replaced_atom_when_undoped_percent": 0.3}}, "LAK, a meta-GGA made for gaps and bonding": {"k_mesh": "3×3×3, through Γ", "spin": "It was run without spin.", "outcome": "Each dopant gives 1 free electron to the host's conduction band, or 3.4×10²⁰ cm⁻³.", "undoped_gap_eV": 1.812, "gap_change_eV": -0.022, "conduction_edge": {"shift_eV": -0.041, "weight_kept_percent": 96, "on_the_dopant_percent": 1.1}, "valence_edge": {"shift_eV": -0.019, "weight_kept_percent": 99, "on_the_dopant_percent": 0.2}, "next_valleys": [{"band": "conduction", "at": "Γ", "from_the_edge_when_undoped_eV": 0.144, "change_eV": -0.035}, {"band": "conduction", "at": "0.94 of the way from Γ to M", "from_the_edge_when_undoped_eV": 0.248, "change_eV": 0.007}], "free_electrons": {"with_the_dopant": {"fermi_level_above_the_conduction_edge_eV": 0.305, "fermi_level_above_the_valence_edge_eV": 2.095, "absorption_edge's_rise_eV": 0.149, "optical_mass_in_electron_masses": 0.31, "unscreened_plasma_energy_eV": 1.23}, "undoped_in_a_uniform_background": {"gap_change_eV": -0.002, "fermi_level_above_the_conduction_edge_eV": 0.313, "absorption_edge's_rise_eV": 0.177, "optical_mass_in_electron_masses": 0.309, "unscreened_plasma_energy_eV": 1.24}, "undoped_with_rigid_bands": {"fermi_level_above_the_conduction_edge_eV": 0.314, "absorption_edge's_rise_eV": 0.18, "optical_mass_in_electron_masses": 0.309, "optical_mass_by_axis": {"across c": 0.288, "along c": 0.361}, "unscreened_plasma_energy_eV": 1.24, "states_at_the_fermi_level_per_eV_cm3": 3.6e+21}}, "band_at_the_fermi_surface": {"slope_over_the_undoped_band's": 1.0, "at_each_pair_of_k_points": [1.0, 0.97, 1.0, 1.01], "with_only_the_seven_nearest_put_down_to_the_array": 0.99, "with_the_array's_own_slowing": 0.95, "weight_kept_percent": 92, "on_the_dopant_percent": 2.8, "mostly_in_its_shell": "p", "on_the_replaced_atom_when_undoped_percent": 0.4}}, "no_result": {"HSE06": "It wasn't run in this cell."}, "agreement": "The methods agree on the number of free carriers. At the undoped lattice the gap narrows in r²SCAN, TASK and LAK. Against the rigid bands', the optical mass changes by no more than 8% in r²SCAN, TASK and LAK."}, "run_times": ["PBEsol relaxation of a doped cell in VASP, 6 runs (64 atoms): 179 to 444 s each on 8 vCPUs (AMD EPYC, Intel Xeon).", "r²SCAN relaxation of a doped cell in VASP, 3 runs (64 to 128 atoms): 1,218 to 5,597 s each on 32 vCPUs (AMD EPYC, Intel Xeon).", "r²SCAN bands of the doped cell in VASP (128 atoms): 3,776 s on 32 vCPUs (Intel Xeon).", "r²SCAN bands of the undoped cell in VASP (128 atoms): 4,716 s on 32 vCPUs (AMD EPYC).", "r²SCAN bands of the undoped cell with carriers in a uniform background in VASP (128 atoms): 3,211 s on 32 vCPUs (AMD EPYC).", "TASK bands of the doped cell in VASP (128 atoms): 3,292 s on 32 vCPUs (AMD EPYC).", "TASK bands of the undoped cell in VASP (128 atoms): 3,365 s on 32 vCPUs (AMD EPYC).", "TASK bands of the undoped cell with carriers in a uniform background in VASP (128 atoms): 2,274 s on 32 vCPUs (AMD EPYC).", "LAK bands of the doped cell in VASP (128 atoms): 4,677 s on 32 vCPUs (AMD EPYC).", "LAK bands of the undoped cell in VASP (128 atoms): 4,666 s on 32 vCPUs (AMD EPYC).", "LAK bands of the undoped cell with carriers in a uniform background in VASP (128 atoms): 3,963 s on 32 vCPUs (AMD EPYC).", "r²SCAN stress of the doped cell in VASP (128 atoms): 4,937 s on 32 vCPUs (AMD EPYC).", "r²SCAN stress of the undoped cell in VASP (128 atoms): 5,130 s on 32 vCPUs (AMD EPYC)."]}